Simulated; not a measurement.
{"formula": "ZrPd4Sn", "space_group": "Cmmm", "property": "band gap", "method": {"name": "HSE06, without phonons or spin–orbit coupling", "program": "dft", "known_error": "In our tests HSE06 closed several narrow gaps, of up to 0.3 eV, and an optical one of 0.75 eV. A zero can also be false where the real crystal has a lower symmetry."}, "structure": {"cell": {"a": 4.8, "b": 8.737, "c": 4.798}, "sites": [["Zr", "2a", 0, 0, 0], ["Pd", "4i", 0, 0.337, 0], ["Pd", "4j", 0, 0.1638, 0.5], ["Sn", "2c", 0.5, 0, 0.5]], "relaxed_in": "r²SCAN", "starting_structure": "a calculated one from the Alexandria database"}, "values": {"band_gap_eV": 0.0, "band_gap_with_spin_orbit_eV": null}, "ground_state": {"method": "r²SCAN", "program": "dft", "energy_above_hull_meV_per_atom": 60, "band_gap_eV": 0.0, "band_gap_with_spin_orbit_eV": 0.0, "magnetic_order": "none"}, "notes_on_the_results": {"notes": ["HSE06 with spin–orbit coupling wasn't run, since so plain a metal would have no gap with it either.", "The remaining notes are on the crystal's structure and ground state.", "The crystal's relaxation began in space group C2/m with 6 atoms in the primitive cell, and ended within 0.03 Å of the higher symmetry of space group Cmmm."]}, "run_times": {"this_property": ["HSE06 single point with band energies (6 atoms, 162 k-points, bands at 14 k-points): 20 s on 16 vCPUs (AMD EPYC)."]}}